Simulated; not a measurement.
{"formula": "Ge2Sb2Se5", "space_group": "P-3m1", "property": "band gap under pressure", "method": {"name": "r²SCAN+rVV10, from cells of slightly less and more volume with the shape and atoms relaxed, at 0 K", "program": "dft", "known_error": "In our tests of r²SCAN on nine mostly stiff crystals without moments, the gap's dE/d ln V was on average 1.0 eV from the measured one and its dE/dP 7 meV per GPa, though a soft crystal's error per GPa can be many times that."}, "notes": ["Its molecules, chains or layers are only weakly bound to one another, so the modulus, and any slope per GPa, is rough.", "The remaining notes are on the crystal's structure and ground state.", "The ground state's two gaps alone don't show whether spin–orbit coupling has inverted the bands."], "caution": "Some of these results are doubtful; see the notes after them.", "values": {"gap_slope_with_pressure_meV_per_GPa": -147, "gap_slope_with_log_volume_eV": 5.71, "least_direct_gap_slope_with_log_volume_eV": 5.71, "hydrostatic_bulk_modulus_GPa": 38.8}, "structure": {"cell": {"a": 3.997, "c": 16.174}, "sites": [["Ge", "2d", "1/3", "2/3", 0.0998], ["Sb", "2c", 0, 0, 0.3156], ["Se", "1a", 0, 0, 0], ["Se", "2d", "1/3", "2/3", 0.4114], ["Se", "2d", "1/3", "2/3", 0.8027]], "relaxed_in": "r²SCAN+rVV10", "starting_structure": "a calculated one, made by putting other elements into a structure from the Materials Project or the Crystallography Open Database and relaxing it with the learned potential PET-OMat"}, "ground_state": {"method": "r²SCAN+rVV10", "program": "dft", "energy_above_hull_meV_per_atom": 41, "band_gap_eV": 0.31, "band_gap_with_spin_orbit_eV": 0.24, "magnetic_order": "none"}, "notes_on_the_results": {"notes": ["With 1% less and more volume (steps of 0.01 in ln V), and the shape and atoms relaxed, the pressure changes by +0.42 and −0.36 GPa, which is a bulk modulus of 38.8 GPa. Each 1% of volume changes a by 0.20% and c by 0.61%.", "The r²SCAN+rVV10 gap changes by −57 meV when squeezed and by +57 meV when stretched, so dE/d ln V is 5.71 eV and dE/dP is −147.1 meV per GPa.", "The gap stays direct, so the least direct gap has nearly the same slope.", "Spin–orbit coupling may invert the bands, and these values, which leave it out, could then be far off.", "The remaining notes are on the crystal's structure and ground state.", "In r²SCAN+rVV10, a gap as narrow as this crystal's is often half the real one, or less."]}, "run_times": {"this_property": ["r²SCAN+rVV10 relaxation in a fixed cell, 7 runs (9 atoms, 225 k-points): from 5 s (1 step) to 13 s (4 steps) on 16 vCPUs (AMD EPYC), summing to 64 s.", "r²SCAN+rVV10 single point with band energies, 3 runs (9 atoms, 144 k-points): from 6 s to 14 s (both of those: bands at 33 k-points) on 4 vCPUs (AMD EPYC), summing to 33 s.", "Together these used 19 vCPU-minutes."]}}